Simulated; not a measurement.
{"formula": "La2O2Te", "space_group": "I4/mmm", "property": "point defect", "of": {"defect": "interstitial H"}, "method": {"name": "DD-RSH-CAM supercell at one k-point, with the atoms held where r²SCAN left them after a search in PBEsol, and corrected for its size", "program": "VASP 6.6.1, with our DFT code for the band gap and the permittivities, and pydefect 0.10.1 for the correction", "known_error": "Hydrogen's levels were 0.13 eV from measured ones on average in eight semiconductors."}, "notes": ["Charges from +1 to −1 were calculated, in a supercell of 60 atoms whose images lie 11.7 Å apart. There, at one mean-value k-point, away from Γ, VASP relaxed eleven defect structures with PBEsol, and then, with r²SCAN, the best at each charge that the defect held. A relaxation stops, often at its first step in the second functional, once it is predicted to gain under 4 meV more in the first or 8 meV in the second, and that gain is counted. One that runs out of steps may have up to 50 meV left. The size correction (after Kumagai and Oba) uses a static permittivity of 16 to 24 by axis.", "VASP then ran DD-RSH-CAM on four of the defect's structures and on the perfect cell, with the atoms held. Those are the states that were stable in r²SCAN or might become so, and the hybrid hasn't tested any other charge. The valence-band top is the perfect cell's highest level, moved by r²SCAN's step from its k-point to the true top, and the gap of 3.1 eV is DD-RSH-CAM's by our DFT code. These values leave out spin–orbit coupling, which narrows the ground state's gap by 0.19 eV. DD-RSH-CAM's share of exact exchange falls from 100% at short range to 16% at long range, which is the inverse of the crystal's electronic permittivity, and is half way between at 0.4 Å.", "Only its likeliest places were calculated, so a lower one may have been missed. Only the nearest neighbours are listed, so longer bonds may be left out.", "In our tests on nine oxides of Zn, Cd or main-group metals, DD-RSH-CAM's gap was always wider than the measured one, by 0.7 eV on average. So this gap may be too wide, and levels may lie nearer one edge or both than is given.", "The remaining notes are on the crystal's structure and ground state.", "The gap in r²SCAN is typically 20 to 30% too narrow, by our tests.", "With spin–orbit coupling a gap in r²SCAN is usually too narrow, so it needn't be nearer the real one than the gap without."], "caution": "Some of these results are doubtful; see the notes after them.", "structure": {"cell": {"a": 4.131, "c": 13.159}, "sites": [["La", "4e", 0, 0, 0.3409], ["O", "4d", 0, 0.5, 0.25], ["Te", "2a", 0, 0, 0]], "relaxed_in": "r²SCAN", "starting_structure": "a measured one from the Crystallography Open Database"}, "values": {"host_band_gap_eV": 3.06, "stable_charges": [1, -1], "transition_levels": [{"charges": "+1/-1", "above_valence_band_eV": 1.27, "below_conduction_band_eV": 1.79}]}, "ground_state": {"method": "r²SCAN", "program": "our DFT code", "energy_above_hull_meV_per_atom": 0, "magnetic_order": "none"}, "notes_on_the_results": {"notes": ["As the Fermi level rises through the gap, the defect's charge goes from +1 to −1. (+1/−1) lies 1.27 eV above the valence-band top and 1.79 eV below the conduction-band bottom. It takes more than one electron at once (negative U), and there the charge 0 lies 0.41 eV higher.", "Counting from the valence-band top, the study from r²SCAN's energies, in HSE06's gap of 2.8 eV, has (+1/−1) at 1.05 eV. That puts (+1/−1) 1.73 eV below HSE06's conduction-band bottom.", "At a charge of +1, it has 1 Te at 1.83 Å. At a charge of −1, it has 2 La at 2.07 Å.", "Much of the conduction-band bottom lies on La, whose 4f levels r²SCAN misplaces, so the defect's levels are less sure than usual."]}, "run_times": {"this_property": ["Our DFT code, r²SCAN DFPT permittivity and Born charges with their ground state (5 atoms, 147 k-points, further k-points of its own for the field's response): 31 s on 4 vCPUs (AMD EPYC).", "Our DFT code, RPA@r²SCAN dielectric matrix at one q-point with its ground state (5 atoms, 9 k-points, 1,008 empty bands, 150 eV screening cutoff): 8 s on 16 vCPUs (AMD EPYC).", "Our DFT code, DD-RSH-CAM single point (5 atoms, 147 k-points): 26 s on 16 vCPUs (AMD EPYC).", "Our DFT code, DD-RSH-CAM's screened stand-in single point with band energies (5 atoms, 147 k-points, bands at 4 k-points): 47 s on 16 vCPUs (AMD EPYC).", "Our DFT code, r²SCAN single point (5 atoms, 100 k-points): 5 s on 4 vCPUs (AMD EPYC).", "Our DFT code, HSE06 single point with band energies (5 atoms, 147 k-points, bands at 4 k-points): 54 s on 16 vCPUs (AMD EPYC).", "Our DFT code, r²SCAN single point with band energies (5 atoms, 147 k-points, bands at 4 k-points): 6 s on 4 vCPUs (AMD EPYC).", "Our DFT code, r²SCAN DFPT Γ-point phonons, permittivity and Born charges with their ground state (5 atoms, 147 k-points, further k-points of its own for the field's response): 46 s on 4 vCPUs (AMD EPYC).", "pydefect, finite-size charge corrections, 17 runs: 2 s each on 4 vCPUs, summing to 34 s.", "Its runs, timed or not, include those on the perfect crystal, and the semilocal search for the defect's structures."]}}